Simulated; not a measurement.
{"formula": "AgAlTe2", "space_group": "I-42d", "property": "point defect", "of": {"defect": "Al on Te's site"}, "method": {"name": "HSE06 supercell at one k-point, with the atoms held where r²SCAN+rVV10 left them after a search in PBEsol, and corrected for its size", "program": "VASP 6.6.1, with our DFT code for the band gap and the permittivities, and pydefect 0.10.1 for the correction", "known_error": "This sort of defect wasn't checked systematically, but donors' levels deeper than 0.1 eV were 0.3 eV from measured ones on average, and anion vacancies' 0.5 eV."}, "notes": ["Charges from +3 to −3 were calculated, in a supercell of 48 atoms whose images lie 11.7 Å apart. There, at one mean-value k-point, away from Γ, VASP relaxed 21 defect structures with PBEsol, and then, with r²SCAN+rVV10, the best at each charge that the defect held. A relaxation stops, often at its first step in the second functional, once it is predicted to gain under 4 meV more in the first or 8 meV in the second, and that gain is counted. One that runs out of steps may have up to 50 meV left. The size correction (after Kumagai and Oba) uses a static permittivity of 9.3 to 9.4 by axis.", "Only the nearest neighbours are listed, so longer bonds may be left out.", "The remaining notes are on the crystal's structure and ground state.", "r²SCAN+rVV10 puts Cu's and Ag's filled d levels too high, so such a compound's gap is typically 0.6 to 1.1 eV too narrow, and can close.", "With spin–orbit coupling a gap in r²SCAN+rVV10 is usually too narrow, so it needn't be nearer the real one than the gap without."], "values": {"host_band_gap_eV": 2.12, "stable_charges": [1, 0, -1], "transition_levels": [{"charges": "+1/0", "above_valence_band_eV": 0.6, "below_conduction_band_eV": 1.52}, {"charges": "0/-1", "above_valence_band_eV": 0.94, "below_conduction_band_eV": 1.17}]}, "structure": {"cell": {"a": 6.344, "c": 12.019}, "sites": [["Ag", "4a", 0, 0, 0], ["Al", "4b", 0, 0, 0.5], ["Te", "8d", 0.2706, 0.25, 0.125]], "relaxed_in": "r²SCAN+rVV10", "starting_structure": "a measured one from the Crystallography Open Database"}, "ground_state": {"method": "r²SCAN+rVV10", "program": "our DFT code", "energy_above_hull_meV_per_atom": 0, "magnetic_order": "none"}, "notes_on_the_results": {"notes": ["VASP then ran HSE06 on six of the defect's structures and on the perfect cell, with the atoms held. Those are the states that were stable in r²SCAN or might become so, and the hybrid hasn't tested any other charge. The valence-band top is the perfect cell's highest level, moved by r²SCAN's step from its k-point to the true top, and the gap of 2.1 eV is HSE06's by our DFT code. These values leave out spin–orbit coupling, which narrows the ground state's gap by 0.16 eV.", "As the Fermi level rises through the gap, the defect's charge goes from +1 to 0, then −1. (+1/0) lies 0.60 eV above the valence-band top and 1.52 eV below the conduction-band bottom. (0/−1) lies 0.94 eV above the valence-band top and 1.17 eV below the conduction-band bottom.", "Counting from the valence-band top, the study from r²SCAN+rVV10's energies, in the same gap, has (+1/0) at 0.55 eV; (0/−1) at 0.99 eV; (−1/−2) at 2.10 eV.", "At a charge of −1, it has 2 Al at 2.51 Å and 2 Ag at 2.57 Å, where Te had 2 Al at 2.62 Å and 2 Ag at 2.78 Å, and 2 Ag atoms have moved 0.8 to 0.9 Å off their sites. At a charge of 0, with one unpaired electron and 68% of the atoms' spin on two Ag, one Al and three Te, it has 2 Al at 2.54 to 2.59 Å and 2 Ag at 2.60 to 2.64 Å, where Te had 2 Al at 2.62 Å and 2 Ag at 2.78 Å, and one Ag atom has moved 1.6 Å off its site. At a charge of +1, it has 2 Al at 2.62 to 2.66 Å and 2 Ag at 2.74 to 2.81 Å, where Te had 2 Al at 2.62 Å and 2 Ag at 2.78 Å."]}, "run_times": {"this_property": ["Our DFT code, r²SCAN single point, 2 runs (8 atoms): 4 s (36 k-points) and 7 s (147 k-points) on 4 vCPUs (AMD EPYC).", "Our DFT code, r²SCAN single point with band energies, 3 runs (8 atoms): from 6 s (36 k-points, bands at 3 k-points) to 15 s (36 k-points, bands at 49 k-points) on 4 vCPUs (AMD EPYC), summing to 27 s.", "Our DFT code, HSE06 single point with band energies (8 atoms, 75 k-points, bands at 4 k-points): 1.8 min on 16 vCPUs (AMD EPYC).", "Our DFT code, r²SCAN DFPT Γ-point phonons, permittivity and Born charges with their ground state (8 atoms, 75 k-points, 6×6×6 k-mesh for the density and further k-points of its own for the field's response): 60 s on 16 vCPUs (AMD EPYC).", "pydefect, finite-size charge corrections, 29 runs: 2 s each on 4 vCPUs (Intel Xeon), summing to 58 s.", "Its runs, timed or not, include those on the perfect crystal, and the semilocal search for the defect's structures."]}}